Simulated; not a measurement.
{"formula": "Ba3Au2Al3", "space_group": "Cmcm", "property": "plasma frequency and Fermi velocity", "method": {"name": "r²SCAN", "program": "The DFT code and BoltzTraP2 26.3.1", "known_error": "In our tests on 28 metals, its plasma frequencies missed the measured ones by 13% in the median and were mostly too high, most of all in the magnets Fe and FeSn, at 1.7 and 2.6 times the measured."}, "notes": ["BoltzTraP2 interpolated the bands from 4200 irreducible k-points. The sums over the Fermi surface are at 300 K, without spin–orbit coupling. The plasma frequency is Drude's, unscreened. All electrons are taken to have one mean free path λ, which isn't calculated. Correlations that make electrons heavier are left out."], "structure": {"cell": {"a": 4.525, "b": 12.395, "c": 16.929}, "sites": [["Ba", "4c", 0, 0.1483, 0.25], ["Ba", "8f", 0, 0.4584, 0.1047], ["Au", "8f", 0, 0.2538, 0.6119], ["Al", "4c", 0, 0.8472, 0.25], ["Al", "8f", 0, 0.1923, 0.035]], "relaxed_in": "r²SCAN", "starting_structure": "a calculated one from the Alexandria database"}, "values": {"plasma_frequency_eV": 2.79, "rms_fermi_velocity_1e5_m_per_s": 3.75, "resistivity_times_mean_free_path_1e-16_ohm_m2": 25.1, "lowest_plasma_frequency_eV": 2.28, "highest_plasma_frequency_eV": 3.38, "resistivity_times_mean_free_path_along_best_axis_1e-16_ohm_m2": 16.9, "resistivity_times_mean_free_path_along_worst_axis_1e-16_ohm_m2": 35.1}, "ground_state": {"method": "r²SCAN", "program": "dft", "energy_above_hull_meV_per_atom": 93, "magnetic_order": "none"}, "notes_on_the_results": {"notes": ["The plasma frequency is 3.38 eV along a, 2.60 along c and 2.28 along b, with a root mean square of 2.79. On their own k-mesh, these sums have 0.63 states per eV and atom at the Fermi level.", "The resistivity times λ is 16.9 × 10⁻¹⁶ Ω m² along a, 31.5 along c and 35.1 along b, with a harmonic mean of 25.1."]}, "run_times": {"this_property": ["r²SCAN single point with band energies, 15 runs (16 atoms, 120 k-points): from 17 s (bands at 42 k-points) to 2.4 min (bands at 1,050 k-points) on 16 vCPUs, summing to 17 min.", "BoltzTraP2, band interpolation and Boltzmann transport, 5 runs (16 atoms): from 3 s (11 bands, 42 irreducible k-points) to 12 s (12 bands, 1,455 irreducible k-points) on 4 vCPUs (AMD EPYC), summing to 27 s.", "BoltzTraP2, band interpolation and Boltzmann transport (16 atoms, 12 bands, 4,200 irreducible k-points): 62 s on 32 vCPUs (AMD EPYC).", "Together these used 5.2 vCPU-hours."]}}